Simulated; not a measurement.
{"reaction": "SbMe2(NHtBu) → SbMe2 + NHtBu", "what": "Loss of NHtBu from (tert-butylamido)dimethylantimony as a radical, in the gas", "ligands": {"Me": "methyl", "NHtBu": "tert-butylamido"}, "about": "Each species is calculated as one uncharged molecule in vacuum, in its lowest form found, whatever its form in a real solid, liquid or vapour. Molecules are chosen to fill series, and some have never been made.", "series": ["Loss of NHtBu from MMe2(NHtBu) as a radical, in the gas", "Loss of X from SbMe2X as a radical, in the gas", "Loss of NHtBu from Sb(NHtBu)Z2 as a radical, in the gas"], "method": {"program": "The DFT code, in Gaussian basis sets, with all electrons and scalar relativity (X2C).", "structures": "Shapes, conformers and spins were searched with the learned potential OrbMol-v2. The lowest few of each spin were then relaxed in PBE0-D3(BJ), which also gave the harmonic vibrations. That used x2c-TZVPPall on C and H, and the energies' basis on other atoms.", "energies": "Single points on those structures, each with a search for lower electronic states, in x2c-TZVPPall (quadruple zeta from K on) with added diffuse functions, and with no counterpoise correction. Open shells are unrestricted, and so is a singlet where that lowers it. Each species has the spin that is lowest in ωB97M-V, which is the main method. ωB97M(2) is a double hybrid.", "CCSD(T)": "On restricted Hartree–Fock orbitals, in x2c-TZVPPall, plus MP2's change on going to x2c-QZVPPall with added diffuse functions. Hf to Hg instead have cc-pwCVTZ-PP and cc-pwCVQZ-PP, with core potentials. The valence is correlated, with any shells just under it, and the rest is frozen. It isn't extrapolated to a complete basis.", "thermal_terms": "An ideal gas at 1 bar, of rigid rotors with PBE0-D3(BJ)'s unscaled harmonic vibrations. The entropy of modes under about 100 cm⁻¹ is damped by Grimme's formula. Only one conformer counts, so entropies and free energies of floppy molecules are rough. All the methods share these terms, and the spin–orbit shift.", "charges_and_bond_orders": "Intrinsic charges and spin populations come from the DFT code's own form of intrinsic atomic orbitals, and bond orders are Wiberg–Mayer indices in similar orbitals.", "spin_orbit_coupling": "Its shift is that of self-consistent two-component PBE0, in a triple-zeta basis with spin–orbit core potentials on heavy atoms. A light degenerate radical has its first-order lowering instead, and a free F, Cl or Br atom has its hydride's shift plus that lowering (an atom's from the DFT code's built-in PBE atom)."}, "check_against_measurements": "This reaction counts as unchecked, as the check had too few cases like it. On 36 measured main-group bond enthalpies (nearly all to H, halogens or alkyls, and none of them to Ga or In), ωB97M-V is off by a mean of 10 kJ/mol (3.1%), and passes the marks that were set beforehand.", "check_of_the_search": "Of 139 random reactions that were searched again, with 2.5 times the effort and other random starts, 0 of 263 species and 2 of 32 saddles came out over 4 kJ/mol lower. The largest fall in a barrier was 41 kJ/mol (13%). The reaction enthalpies moved by a mean of 0.1 kJ/mol (0.04%). That leaves out 1 whose repeat hadn't ended.", "products_less_reactants": {"enthalpy_at_298_K_kJ_per_mol": {"ωB97M-V": 249.7, "PBE0-D3(BJ)": 240.6, "r²SCAN-D4": 228.8, "ωB97M(2)": 259.4, "CCSD(T)": 253.7}, "agreement": "The 5 values agree on its sign. They span 31 kJ/mol, or 12% of ωB97M-V's.", "its_parts_kJ_per_mol": {"ωB97M-V electronic energy": 261.1, "spin–orbit shift": -1.0, "PBE0-D3(BJ) zero-point energy": -11.8, "heating to 298 K": 1.4}, "PBE0-D3(BJ)_entropy_at_298_K_J_per_mol_K": 186, "ωB97M-V_Gibbs_energy_at_1_bar_kJ_per_mol": {"298 K": 194, "500 K": 155, "700 K": 116}, "D3(BJ)_dispersion's_part_of_PBE0's_value_kJ_per_mol": 17.9}, "the_broken_bond_in_PBE0-D3(BJ)": {"ligand": "NHtBu", "distances_Å": {"Sb–N": 2.041}, "bond_order": 0.87, "relaxed_force_constant_N_per_m": 242, "ligand's_intrinsic_charge_e": -0.36, "ligand's_Bader_charge_e": -0.53, "electronic_energy_to_part_the_unrelaxed_fragments_kJ_per_mol": 257, "their_relaxation_afterwards_kJ_per_mol": {"the rest": 0, "the ligand": -6}}, "ceilings_on_the_rate": {"method": "A rough ceiling, as no path was searched: the equilibrium constant, times the rate at which the two products would rejoin if every collision of hard spheres 5 Å across did so, and at most kT/h. A barrier to rejoining, a change of spin or the need to line up makes the real rate lower, perhaps by powers of ten. It's the forward rate alone, in the high-pressure limit, so a small molecule at a reactor's pressure can be far slower, and a surface far faster. The rates aren't checked against measurements, and an error of 10 kJ/mol changes one 8-fold at 300 °C. The methods share their entropies, whose error can be tenfold too, and isn't in the spread.", "200 °C": {"log10_of_the_rate_per_s": {"ωB97M-V": -7.9, "PBE0-D3(BJ)": -6.9, "r²SCAN-D4": -5.6, "ωB97M(2)": -9.0, "CCSD(T)": -8.4}, "spread_across_methods_in_powers_of_ten": 3.4, "in_ωB97M-V": {"set_by": "the products' parting", "ΔH_kJ_per_mol": 248, "log10_of_the_prefactor_of_exp(−ΔH/RT)_per_s": 19.5}}, "300 °C": {"log10_of_the_rate_per_s": {"ωB97M-V": -3.1, "PBE0-D3(BJ)": -2.3, "r²SCAN-D4": -1.2, "ωB97M(2)": -4.0, "CCSD(T)": -3.5}, "spread_across_methods_in_powers_of_ten": 2.8, "in_ωB97M-V": {"set_by": "the products' parting", "ΔH_kJ_per_mol": 247, "log10_of_the_prefactor_of_exp(−ΔH/RT)_per_s": 19.4}}, "400 °C": {"log10_of_the_rate_per_s": {"ωB97M-V": 0.2, "PBE0-D3(BJ)": 1.0, "r²SCAN-D4": 1.9, "ωB97M(2)": -0.5, "CCSD(T)": -0.1}, "spread_across_methods_in_powers_of_ten": 2.4, "in_ωB97M-V": {"set_by": "the products' parting", "ΔH_kJ_per_mol": 246, "log10_of_the_prefactor_of_exp(−ΔH/RT)_per_s": 19.3}}}, "species": [{"species": "SbMe2(NHtBu)", "name": "(tert-butylamido)dimethylantimony", "formula": "C6H16NSb", "spin": "singlet", "starts_relaxed": {"by the learned potential": 32, "by DFT, until clearly higher": 2}, "in_PBE0-D3(BJ)": {"bonds_to_the_centre": [{"ligand": "Me", "count": 1, "distances_Å": {"Sb–C": 2.161}, "bond_order": 0.91, "relaxed_force_constant_N_per_m": 200, "ligand's_intrinsic_charge_e": -0.27}, {"ligand": "Me", "count": 1, "distances_Å": {"Sb–C": 2.147}, "bond_order": 0.94, "relaxed_force_constant_N_per_m": 214, "ligand's_intrinsic_charge_e": -0.25}, {"ligand": "NHtBu", "count": 1, "distances_Å": {"Sb–N": 2.041}, "bond_order": 0.87, "relaxed_force_constant_N_per_m": 242, "ligand's_intrinsic_charge_e": -0.36}], "angles_degrees": {"C–Sb–C": [93], "C–Sb–N": [92, 99]}, "centre's_charge_e": {"intrinsic": 0.87, "Bader": 1.27}, "dipole_moment_D": 0.88, "highest_filled_level_eV": -6.37, "orbital_gap_eV": 6.13, "zero_point_energy_kJ_per_mol": 551.4, "entropy_at_298_K_J_per_mol_K": 467, "strongest_harmonic_infrared_bands_[cm⁻¹,km/mol]": [[541, 52], [1254, 99], [3040, 39], [3117, 97], [3135, 43]], "atoms_Å": "Sb 0.000 0.000 0.000; C -1.748 1.057 -0.707; H -2.623 0.410 -0.628; H -1.909 1.951 -0.102; H -1.610 1.355 -1.746; C -0.949 -0.603 1.829; H -1.900 -1.087 1.601; H -0.306 -1.303 2.359; H -1.130 0.269 2.458; C -0.251 -3.569 -2.515; C 0.252 -2.175 -2.156; C 1.765 -2.216 -1.978; C -0.106 -1.203 -3.283; N -0.362 -1.806 -0.880; H -0.003 -4.276 -1.722; H 0.195 -3.918 -3.449; H -1.337 -3.566 -2.644; H 2.157 -1.232 -1.709; H 2.253 -2.528 -2.904; H 2.033 -2.917 -1.186; H -1.189 -1.137 -3.404; H 0.271 -0.200 -3.060; H 0.327 -1.515 -4.236; H -1.358 -1.991 -0.910"}}, {"species": "SbMe2", "name": "dimethylantimony", "formula": "C2H6Sb", "spin": "doublet", "⟨S²⟩_in_ωB97M-V": 0.754, "starts_relaxed": {"by the learned potential": 16, "by DFT, until clearly higher": 1}, "in_PBE0-D3(BJ)": {"bonds_to_the_centre": [{"ligand": "Me", "count": 2, "distances_Å": {"Sb–C": 2.16}, "bond_order": 0.97, "relaxed_force_constant_N_per_m": 205, "ligand's_intrinsic_charge_e": -0.23}], "angles_degrees": {"C–Sb–C": [93]}, "centre's_charge_e": {"intrinsic": 0.46, "Bader": 0.7}, "centre's_intrinsic_spin_population": 1.01, "dipole_moment_D": 0.82, "highest_filled_level_eV": -5.53, "orbital_gap_eV": 3.17, "zero_point_energy_kJ_per_mol": 187.7, "entropy_at_298_K_J_per_mol_K": 322, "strongest_harmonic_infrared_bands_[cm⁻¹,km/mol]": [[522, 40], [838, 24], [1455, 16], [3054, 23], [3163, 12]], "atoms_Å": "Sb 0.000 0.000 0.000; C 1.793 -0.312 -1.163; H 2.605 0.291 -0.754; H 2.077 -1.364 -1.120; H 1.621 -0.027 -2.200; C 0.912 -0.697 1.830; H 0.193 -0.646 2.646; H 1.244 -1.728 1.705; H 1.774 -0.073 2.070"}}, {"species": "NHtBu", "name": "tert-butylaminyl radical", "formula": "C4H10N", "smiles": "CC(C)(C)[NH]", "spin": "doublet", "⟨S²⟩_in_ωB97M-V": 0.754}], "run_times": ["search over shapes, conformers and spins, with the learned potential OrbMol-v2, 3 runs (9 to 24 atoms): 25 to 148 s each on 4 vCPUs (AMD EPYC).", "PBE0-D3(BJ) relaxations and vibrations, in the DFT code (24 atoms): 387 s on 8 vCPUs (Intel Xeon).", "single points in four functionals, with PBE0's charges and bond orders, in the DFT code (24 atoms): 182 s on 8 vCPUs (AMD EPYC).", "PBE0-D3(BJ) relaxations and vibrations, in the DFT code, 2 runs (9 to 15 atoms): 48 to 82 s each on 4 vCPUs (AMD EPYC).", "single points in four functionals, with PBE0's charges and bond orders, in the DFT code, 2 runs (9 to 15 atoms): 65 to 71 s each on 4 vCPUs (AMD EPYC).", "PBE0 single points without and with spin–orbit coupling, in the DFT code (24 atoms): 16 s on 8 vCPUs (AMD EPYC).", "CCSD(T) in a triple-zeta basis, and MP2 in a quadruple-zeta one, in the DFT code (24 atoms): 554 s on 32 vCPUs (AMD EPYC).", "PBE0 single points without and with spin–orbit coupling, in the DFT code, 2 runs (9 to 15 atoms): 20 to 109 s each on 4 vCPUs (AMD EPYC).", "CCSD(T) in a triple-zeta basis, and MP2 in a quadruple-zeta one, in the DFT code (9 atoms): 71 s on 8 vCPUs (Intel Xeon).", "CCSD(T) in a triple-zeta basis, and MP2 in a quadruple-zeta one, in the DFT code (15 atoms): 133 s on 16 vCPUs (AMD EPYC).", "PBE0-D3(BJ) single points of the two unrelaxed fragments, in the DFT code (9 atoms): 9 s on 8 vCPUs (AMD EPYC)."]}